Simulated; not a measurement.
{"formula": "C4H10BClN2O", "space_group": "P-1", "property": "effective masses", "method": {"name": "r²SCAN+rVV10 without spin–orbit coupling or phonons, as the bare bands' conductivity masses, averaged over each edge's carriers at 300 K", "program": "The DFT code and BoltzTraP2 26.3.1"}, "notes": ["A carrier's mass is the harmonic mean over directions.", "The distance to the next band is the least at one k-point, among the states within 0.1 eV of the edge.", "A density-of-states mass gives the effective density of states at 300 K, and can lie under the conductivity mass where a band isn't parabolic.", "Values are capped at 50 mₑ. A heavier mass is only rough, and the interpolation's noise can make it far too light.", "Coordinates of k are in the reciprocal axes of the conventional cell.", "The remaining notes are on the crystal's structure and ground state.", "In a crystal of molecules, the gap in r²SCAN+rVV10 was typically 35 to 45% narrower than by G₀W₀ in our tests."], "caution": "Some of these results are doubtful; see the notes after them.", "values": {"electron_mass_mₑ": 1.9, "electron_masses_by_direction_mₑ": {"at 18° from a": 1.0, "at 16° from the normal to the ac plane": 2.7, "at 15° from c": 4.9}, "electron_density_of_states_mass_mₑ": 2.0, "effective_density_of_conduction_states_at_300_K_per_cm3": 7.3e+19, "conduction_bottom_at": "zone-boundary point k = (0, 0.5, 0)", "distance_to_the_next_conduction_band_eV": 0.14, "hole_mass_mₑ": 32, "hole_masses_by_direction_mₑ": {"at 17° from the normal to the bc plane": 18, "at 9° from [111]": 39, "at 18° from [01−1]": "over 50"}, "hole_density_of_states_mass_mₑ": 16, "effective_density_of_valence_states_at_300_K_per_cm3": 1.7e+21, "valence_top_at": "zone-boundary point k = (0.5, 0.5, 0.5)", "distance_to_the_next_valence_band_eV": 0.04}, "structure": {"cell": {"a": 6.241, "b": 6.373, "c": 9.268, "alpha": 84.87, "beta": 86.96, "gamma": 78.56}, "sites": [["C", "2i", 0.1377, 0.2879, 0.1737], ["C", "2i", 0.2747, 0.8039, 0.5063], ["C", "2i", 0.3015, 0.2687, 0.7463], ["C", "2i", 0.313, 0.0924, 0.1542], ["H", "2i", 0.1078, 0.324, 0.2861], ["H", "2i", 0.143, 0.7197, 0.4895], ["H", "2i", 0.133, 0.8644, 0.2417], ["H", "2i", 0.1815, 0.4256, 0.1097], ["H", "2i", 0.2406, 0.8877, 0.6047], ["H", "2i", 0.3173, 0.0454, 0.0439], ["H", "2i", 0.4312, 0.692, 0.5137], ["H", "2i", 0.4231, 0.5402, 0.293], ["H", "2i", 0.4571, 0.6716, 0.0928], ["H", "2i", 0.4711, 0.1291, 0.1769], ["B", "2i", 0.4659, 0.6933, 0.2204], ["O", "2i", 0.2832, 0.9731, 0.3952], ["N", "2i", 0.1276, 0.2442, 0.725], ["N", "2i", 0.2867, 0.9011, 0.2514], ["Cl", "2i", 0.1187, 0.7448, 0.8931]], "relaxed_in": "r²SCAN+rVV10", "starting_structure": "a measured one from the Crystallography Open Database"}, "ground_state": {"method": "r²SCAN+rVV10", "program": "dft", "energy_above_hull_meV_per_atom": 453, "magnetic_order": "none"}, "notes_on_the_results": {"notes": ["Holes, whose edge lies at the zone-boundary point k = (0.5, 0.5, 0.5): 17.7 mₑ at 17° from the normal to the bc plane, 38.8 at 9° from [111] and 79 at 18° from [01−1], with a harmonic mean of 31.6. Their density-of-states mass, with all bands and valleys, is 16.5 mₑ. At the edge's own wavevector, the next band lies 0.16 eV lower. Among the states within 0.1 eV of the edge, that vertical distance falls to about 0.04 eV.", "The remaining notes are on the crystal's structure and ground state.", "Its volume ends 6% smaller than in the measured structure from which it began. The calculation leaves out thermal and zero-point expansion."], "on_the_method": {"known_error": "We have no test on crystals of molecules or on bands as narrow as its holes', whose masses depend strongly on the functional, and whose real carriers often hop as small polarons."}}, "run_times": {"this_property": ["r²SCAN+rVV10 single point with band energies, 5 runs (38 atoms, 32 k-points): from 8 s (bands at 85 k-points) to 25 s (bands at 320 k-points) on 16 vCPUs, summing to 88 s.", "BoltzTraP2, band interpolation and Boltzmann transport (38 atoms, 6 bands, 571 irreducible k-points): 10 s on 4 vCPUs (AMD EPYC).", "Together these used 24 vCPU-minutes."]}}